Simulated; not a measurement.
{"formula": "TaFe", "space_group": "R-3m", "property": "Bader charges", "method": {"name": "r²SCAN, with Bader's analysis of the density", "program": "our DFT code", "known_error": "In our tests on over 100 crystals, our DFT code's and VASP's mean charges of an element differed by 0.01 e in the median, and by about 0.3 e at most, in perchlorates, where our DFT code's match a calculation with all the electrons."}, "notes": ["Sites are numbered by element in the order of the structure's list, and are given only where an element's atoms differ by 0.05 e or more.", "A Bader charge is not an oxidation state: in a salt it's usually smaller, and in an alloy it also counts how the atoms share the space.", "Our own script averages the atoms' charges, and gives any maximum of the density on a bond between two like atoms of a non-metal or metalloid to those atoms.", "Electrons between the atoms, as in an electride, count as an atom's unless the density has a maximum there.", "The values leave out spin–orbit coupling.", "The remaining notes are on the crystal's structure and ground state.", "r²SCAN puts the magnetic metals Cr, Fe and Co too low in energy beside many of their compounds, so one that has been made can seem unstable, most of all where that element is among its competing phases.", "r²SCAN can give a metal moments that are too large, or that the real one lacks, and can choose the wrong order."], "values": {"mean_charges_e": {"Ta": 0.52, "Fe": -0.52}, "charges_of_unlike_sites_e": {"Ta1": 0.11, "Ta2": 0.48, "Ta3": 0.77, "Ta4": 0.46, "Ta5": 0.52, "Ta6": 0.62, "Ta7": 0.48, "Fe1": -0.33, "Fe2": -0.56, "Fe3": -0.52}, "mean_basin_volumes_Å3": {"Ta": 16.0, "Fe": 13.1}}, "structure": {"cell": {"a": 4.911, "c": 54.35}, "sites": [["Ta", "3a", 0, 0, 0], ["Ta", "6c", 0, 0, 0.0849], ["Ta", "6c", 0, 0, 0.174], ["Ta", "6c", 0, 0, 0.2253], ["Ta", "6c", 0, 0, 0.273], ["Ta", "6c", 0, 0, 0.3254], ["Ta", "6c", 0, 0, 0.4176], ["Fe", "3b", 0, 0, 0.5], ["Fe", "18h", 0.1642, 0.8358, 0.6273], ["Fe", "18h", 0.1675, 0.8325, 0.5368]], "relaxed_in": "r²SCAN", "starting_structure": "a calculated one from the Materials Project"}, "ground_state": {"method": "r²SCAN", "program": "our DFT code", "energy_above_hull_meV_per_atom": 1, "magnetic_order": "antiferromagnetic"}, "run_times": {"this_property": ["Our DFT code, r²SCAN single point with Bader charges (52 atoms, 169 k-points, spin-polarised): 3.4 min on 16 vCPUs (AMD EPYC)."]}}